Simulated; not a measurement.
{"material": "amorphous SiO₂/largely crystalline HfO₂ with an oxide layer of 75% Ta and 25% Mg", "family": "dipole layers between amorphous silica and largely crystalline hafnia", "design": {"dopant": "Mg", "codopant": "Ta", "share": 75}, "added_cations_1e14_per_cm2": {"Mg": 1.81, "Ta": 5.44}, "method": "Learned potentials made this structure. NEP89 quenched the two films, and PET-MAD relaxed them, and then, with every mass set to 25 u, melted the middle of the stack at 5000 K, held it at 3200 K for 4.5 ps, cooled it to 1400 K in 9 ps and then to 100 K, and relaxed it. r²SCAN at 500 eV (PAW, Γ point, dipole correction) then relaxed it for up to 12 steps, towards 0.12 eV/Å. Atoms tagged 0 stayed where the potentials put them, and those tagged 2 moved as one body. The undoped stacks' and crystalline oxides' values were calculated beforehand in the DFT code, with the same PAW files. A threshold shift is the vacuum step of a blank, which is the same stack with a layer of HfO₂, less this stack's.", "check_against_measurements": "This method missed its check: for six elements, differences between mean shifts were 0.32 V off, where 0.25 was allowed and predicting no change gives 0.44. That supports a large change's direction, and not its size. The other quantities are unchecked.", "limits": "There is no silicon channel, gate metal or fixed charge, and the layer was put at the interface by hand. The potentials have no explicit long-range electrostatics. PET-MAD's energies favour large dipoles more than r²SCAN's do, so it probably exaggerates differences between layers. The slab's free faces can set its gap. The melt's height is fixed by an assumed volume for each oxide, which the added thickness mostly repeats.", "note": "This is one small glass. Its step scatters from glass to glass by 0.6 to 1.2 V, depending on the layer, so only the mean of many is a prediction. A state's shares are as the DFT code divides it among the atoms, and another division would give other shares.", "zero_of_the_shifts": "The blank only adds HfO₂ to HfO₂, which should shift nothing, yet its vacuum step lies 0.26 ± 0.05 V from that of the stack with no layer, for an unknown cause. So the zero of these shifts is unsure by about that much, and those from the blank were mostly more negative than the measured ones. This layer's mean shift is negative from the blank and positive from the stack with no layer, so the calculation doesn't show which way it moves a threshold.", "threshold_shift_of_all_cells_V": {"mean": -0.148, "standard_error": 0.067, "cells": 127, "mean_from_the_stack_with_no_layer": 0.116}, "r2SCAN": {"vacuum_step_hafnia_less_silica_eV": -1.924, "slab_gap_eV": 3.538, "highest_filled_state_shares": {"Si": 0.04, "O": 0.94, "Hf": 0.0, "Ta": 0.01, "Mg": 0.01}, "lowest_empty_state_shares": {"Si": 0.0, "O": 0.36, "Hf": 0.15, "Ta": 0.49, "Mg": 0.0}, "threshold_shift_V": 0.072, "largest_force_left_eV_per_angstrom": 0.102, "dopants": {"Mg": {"effective_coordination_number": 3.68, "oxygen_bond_angstrom": 1.986, "share_of_its_oxygens_on_Si": 0.29, "share_of_its_oxygens_on_Hf": 0.14}, "Ta": {"effective_coordination_number": 5.04, "oxygen_bond_angstrom": 1.947, "share_of_its_oxygens_on_Si": 0.11, "share_of_its_oxygens_on_Hf": 0.7}}, "Si_O_Si_bridges": 45, "oxygens_on_one_Si": 6, "O_O_bonds": 0}, "structure_from_the_learned_potentials": {"cell_angstrom": [10.5, 10.5, 29.0], "elements": "Si Si Si O O O O O Si O O O O O O O O O Si O Si O O O Si O O O O O Si O Si O O Si Si O Si Si Si O O O Si O O O Si O O Si O Si Si O O O O O O O O Si O O O Si Si O Si Si Hf O O Hf Hf O Hf O O O O O O Hf O Hf O Hf Hf O O Hf Hf O O O O Hf O O Hf O O O O Hf Hf Hf O Hf O O O O O Hf O O O O O Hf O Hf Hf O Hf O O O Hf O Hf O O O O O Hf O O O O O Ta O O O O O O O O Ta Ta O Mg O Ta O O O O O Mg Ta Ta", "tags": "1010001100100101101101001010101101011000111101100110110100011001010110001221222122211212222212121222111211211122111121211121212211112222212111211111111111111111111111111", "positions_angstrom": [[4.823, 8.016, 11.183], [5.356, 6.507, 5.681], [5.436, 1.772, 9.012], [4.18, 5.397, 5.52], [1.628, 4.806, 5.449], [1.114, 8.47, 7.615], [4.736, 2.816, 10.011], [5.149, 4.257, 12.212], [8.049, 5.33, 5.893], [6.78, 2.412, 8.346], [1.714, 9.728, 12.345], [6.089, 2.103, 5.829], [2.906, 4.525, 7.745], [2.663, 3.824, 11.502], [0.042, 10.028, 5.817], [1.348, 3.231, 9.336], [4.515, 5.817, 14.238], [6.75, 5.894, 5.088], [2.973, 5.611, 8.936], [5.55, 6.85, 12.02], [1.043, 8.726, 6.023], [5.387, 8.006, 9.656], [2.514, 9.02, 5.464], [9.442, 9.755, 8.149], [0.475, 1.885, 9.285], [4.476, 9.098, 7.368], [0.387, 10.334, 15.125], [7.927, 3.803, 6.402], [8.803, 1.183, 12.422], [8.487, 1.21, 6.598], [9.077, 3.698, 10.437], [1.297, 1.677, 13.046], [0.017, 8.71, 8.773], [1.044, 7.21, 12.42], [3.513, 2.834, 5.808], [1.35, 4.23, 10.611], [7.548, 2.127, 12.392], [0.571, 7.324, 5.363], [4.574, 1.642, 6.181], [4.758, 7.742, 8.201], [4.208, 3.998, 10.944], [7.786, 3.394, 11.347], [5.574, 0.437, 9.899], [5.202, 9.398, 11.934], [0.358, 5.767, 5.802], [9.458, 2.311, 9.68], [1.176, 0.952, 10.417], [5.62, 6.753, 7.264], [9.351, 6.058, 8.328], [1.643, 5.657, 9.882], [8.877, 4.904, 9.372], [4.083, 9.208, 5.787], [4.196, 5.268, 9.948], [1.691, 8.371, 11.47], [9.804, 0.37, 7.021], [9.594, 7.419, 9.103], [4.896, 7.964, 5.062], [0.142, 5.61, 7.423], [4.504, 1.344, 7.785], [3.552, 0.956, 11.691], [3.205, 7.891, 11.138], [0.369, 1.413, 7.725], [4.37, 0.25, 5.363], [5.548, 5.601, 13.027], [9.456, 5.36, 5.066], [0.861, 8.801, 10.145], [3.315, 7.041, 8.368], [1.934, 0.772, 11.876], [5.085, 0.436, 11.458], [8.207, 6.273, 7.214], [3.06, 4.377, 6.121], [7.349, 2.369, 6.81], [4.738, 10.459, 16.573], [9.881, 5.256, 23.882], [6.384, 8.063, 23.937], [7.935, 2.128, 19.388], [1.134, 9.214, 23.506], [9.883, 0.006, 23.883], [8.132, 3.964, 23.511], [1.676, 7.358, 15.297], [1.133, 7.744, 22.116], [1.131, 5.22, 21.924], [2.881, 5.256, 23.877], [2.768, 0.835, 20.294], [4.924, 9.334, 18.56], [2.883, 1.381, 22.407], [0.301, 2.458, 15.772], [8.135, 9.213, 23.51], [6.38, 2.814, 23.938], [6.382, 1.377, 22.412], [1.132, 3.964, 23.505], [8.13, 2.493, 22.124], [8.312, 0.826, 15.303], [2.883, 6.63, 22.407], [8.029, 5.338, 19.806], [4.641, 10.47, 21.925], [7.384, 1.535, 17.56], [2.884, 8.066, 23.933], [4.638, 5.221, 21.926], [4.633, 3.964, 23.508], [3.101, 4.468, 16.594], [3.084, 6.229, 20.212], [0.782, 0.295, 19.663], [8.133, 7.743, 22.121], [4.292, 1.381, 18.0], [9.895, 6.302, 20.177], [8.132, 5.217, 21.927], [2.38, 8.092, 16.932], [9.64, 7.962, 18.562], [4.889, 5.048, 19.863], [4.635, 7.745, 22.119], [9.88, 1.378, 22.41], [7.832, 9.182, 18.511], [8.991, 3.814, 18.708], [1.226, 4.74, 13.989], [10.294, 9.134, 19.943], [8.132, 10.468, 21.928], [4.751, 5.496, 16.169], [6.382, 5.254, 23.884], [9.714, 1.474, 20.239], [2.941, 9.854, 15.983], [3.686, 3.568, 19.314], [1.131, 10.47, 21.923], [10.119, 3.894, 16.951], [9.886, 8.066, 23.933], [4.619, 0.347, 19.782], [4.636, 9.214, 23.508], [1.13, 2.493, 22.116], [1.289, 5.647, 19.668], [5.489, 1.2, 15.294], [6.343, 1.211, 20.264], [10.062, 5.645, 16.0], [6.384, 6.628, 22.411], [4.633, 2.495, 22.118], [9.882, 6.629, 22.409], [6.383, 0.004, 23.886], [2.884, 0.007, 23.876], [6.668, 3.817, 19.828], [2.881, 2.816, 23.931], [9.916, 0.53, 17.678], [6.317, 7.837, 17.822], [1.561, 9.734, 17.96], [9.883, 2.816, 23.935], [9.431, 8.576, 16.615], [8.291, 3.959, 15.965], [1.095, 7.09, 18.27], [0.616, 6.426, 14.094], [6.799, 6.664, 16.062], [6.483, 9.378, 16.408], [1.219, 4.267, 18.284], [6.396, 6.473, 20.34], [1.454, 1.821, 18.217], [5.748, 3.763, 16.171], [10.406, 4.153, 11.336], [7.031, 5.393, 13.689], [8.432, 10.158, 16.808], [2.91, 2.932, 17.725], [7.296, 2.817, 13.862], [9.975, 1.014, 13.878], [5.368, 5.882, 18.144], [8.145, 5.752, 15.157], [4.253, 7.539, 16.76], [9.224, 6.765, 13.963], [6.107, 1.407, 12.203], [2.727, 1.901, 15.966], [8.071, 6.654, 18.313], [1.836, 2.952, 14.408], [6.92, 2.364, 15.612], [1.26, 0.609, 16.482]]}, "structure_after_r2SCAN": {"cell_angstrom": [10.5, 10.5, 29.0], "elements": "Si Si Si O O O O O Si O O O O O O O O O Si O Si O O O Si O O O O O Si O Si O O Si Si O Si Si Si O O O Si O O O Si O O Si O Si Si O O O O O O O O Si O O O Si Si O Si Si Hf O O Hf Hf O Hf O O O O O O Hf O Hf O Hf Hf O O Hf Hf O O O O Hf O O Hf O O O O Hf Hf Hf O Hf O O O O O Hf O O O O O Hf O Hf Hf O Hf O O O Hf O Hf O O O O O Hf O O O O O Ta O O O O O O O O Ta Ta O Mg O Ta O O O O O Mg Ta Ta", "tags": "1010001100100101101101001010101101011000111101100110110100011001010110001221222122211212222212121222111211211122111121211121212211112222212111211111111111111111111111111", "positions_angstrom": [[4.835, 8.083, 11.162], [5.356, 6.507, 5.681], [5.433, 1.795, 9.011], [4.18, 5.397, 5.52], [1.628, 4.806, 5.449], [1.114, 8.47, 7.615], [4.756, 2.848, 10.024], [5.132, 4.322, 12.243], [8.049, 5.33, 5.893], [6.78, 2.412, 8.346], [1.731, 9.808, 12.342], [6.089, 2.103, 5.829], [2.906, 4.525, 7.745], [2.666, 3.838, 11.491], [0.042, 10.028, 5.817], [1.32, 3.267, 9.317], [4.557, 5.957, 14.238], [6.75, 5.894, 5.088], [2.974, 5.614, 8.932], [5.555, 6.904, 11.981], [1.043, 8.726, 6.023], [5.401, 8.044, 9.641], [2.514, 9.02, 5.464], [9.442, 9.755, 8.149], [0.477, 1.903, 9.278], [4.476, 9.098, 7.368], [0.459, 10.551, 15.167], [7.927, 3.803, 6.402], [8.826, 1.304, 12.48], [8.487, 1.21, 6.598], [9.08, 3.706, 10.435], [1.346, 1.778, 13.034], [0.017, 8.71, 8.773], [1.072, 7.306, 12.417], [3.513, 2.834, 5.808], [1.346, 4.249, 10.603], [7.55, 2.212, 12.418], [0.571, 7.324, 5.363], [4.574, 1.642, 6.181], [4.758, 7.742, 8.201], [4.218, 4.031, 10.951], [7.768, 3.438, 11.329], [5.605, 0.48, 9.919], [5.224, 9.447, 11.94], [0.358, 5.767, 5.802], [9.463, 2.304, 9.703], [1.222, 1.004, 10.411], [5.62, 6.753, 7.264], [9.351, 6.058, 8.328], [1.649, 5.674, 9.884], [8.887, 4.898, 9.359], [4.083, 9.208, 5.787], [4.2, 5.292, 9.948], [1.707, 8.458, 11.457], [9.804, 0.37, 7.021], [9.607, 7.414, 9.11], [4.896, 7.964, 5.062], [0.142, 5.61, 7.423], [4.504, 1.344, 7.785], [3.587, 1.016, 11.701], [3.216, 7.981, 11.11], [0.369, 1.413, 7.725], [4.37, 0.25, 5.363], [5.561, 5.686, 13.016], [9.456, 5.36, 5.066], [0.852, 8.851, 10.145], [3.315, 7.041, 8.368], [1.968, 0.847, 11.872], [5.114, 0.488, 11.471], [8.207, 6.273, 7.214], [3.06, 4.377, 6.121], [7.349, 2.369, 6.81], [4.852, 10.626, 16.58], [10.003, 5.541, 23.87], [6.506, 8.348, 23.925], [8.046, 2.399, 19.385], [1.256, 9.499, 23.494], [10.005, 0.291, 23.871], [8.254, 4.249, 23.499], [1.763, 7.579, 15.256], [1.255, 8.03, 22.104], [1.253, 5.505, 21.912], [3.003, 5.542, 23.865], [2.891, 1.111, 20.281], [5.085, 9.569, 18.605], [3.005, 1.666, 22.395], [0.391, 2.68, 15.757], [8.257, 9.498, 23.498], [6.502, 3.099, 23.926], [6.504, 1.662, 22.4], [1.254, 4.25, 23.493], [8.252, 2.778, 22.112], [8.396, 1.07, 15.331], [3.005, 6.916, 22.395], [8.152, 5.603, 19.796], [4.763, 10.755, 21.913], [7.483, 1.794, 17.575], [3.006, 8.352, 23.921], [4.76, 5.506, 21.914], [4.755, 4.249, 23.496], [3.208, 4.772, 16.646], [3.194, 6.469, 20.198], [0.899, 0.56, 19.656], [8.255, 8.028, 22.109], [4.398, 1.582, 17.958], [10.019, 6.571, 20.164], [8.254, 5.502, 21.915], [2.456, 8.339, 16.883], [9.775, 8.216, 18.586], [5.004, 5.308, 19.853], [4.757, 8.03, 22.107], [10.002, 1.663, 22.398], [7.983, 9.44, 18.533], [9.093, 4.075, 18.688], [1.293, 4.907, 13.995], [10.421, 9.401, 19.956], [8.254, 10.753, 21.916], [4.857, 5.754, 16.174], [6.504, 5.54, 23.872], [9.844, 1.757, 20.23], [3.026, 10.121, 15.984], [3.865, 3.784, 19.28], [1.253, 10.755, 21.911], [10.215, 4.114, 16.927], [10.008, 8.351, 23.921], [4.74, 0.621, 19.766], [4.758, 9.499, 23.496], [1.252, 2.778, 22.104], [1.408, 5.894, 19.642], [5.562, 1.409, 15.337], [6.452, 1.496, 20.256], [10.141, 5.86, 15.995], [6.506, 6.913, 22.399], [4.755, 2.78, 22.106], [10.004, 6.914, 22.397], [6.505, 0.289, 23.874], [3.006, 0.292, 23.864], [6.784, 4.093, 19.832], [3.003, 3.102, 23.919], [10.029, 0.787, 17.691], [6.449, 8.074, 17.854], [1.651, 9.974, 17.953], [10.005, 3.101, 23.923], [9.563, 8.808, 16.628], [8.396, 4.143, 15.92], [1.22, 7.329, 18.251], [0.673, 6.588, 14.123], [6.892, 6.874, 16.054], [6.63, 9.598, 16.431], [1.319, 4.493, 18.282], [6.521, 6.748, 20.324], [1.582, 2.067, 18.2], [5.841, 4.011, 16.211], [10.407, 4.165, 11.339], [7.058, 5.534, 13.675], [8.563, 10.383, 16.82], [3.034, 3.185, 17.697], [7.285, 2.967, 13.858], [10.034, 1.196, 13.896], [5.459, 6.175, 18.15], [8.192, 5.936, 15.112], [4.344, 7.833, 16.725], [9.279, 6.956, 13.953], [6.131, 1.445, 12.246], [2.822, 2.18, 15.941], [8.192, 6.911, 18.306], [1.905, 3.112, 14.328], [6.992, 2.579, 15.642], [1.374, 0.86, 16.478]]}, "run_times": ["melt and quench of 2 cells with the learned potential PET-MAD, 64 runs (169 atoms): 2,224 to 4,476 s each on 4 vCPUs (AMD EPYC, Intel Xeon).", "r²SCAN relaxation, 128 runs (169 atoms): 119 to 1,225 s each on 16 vCPUs (AMD EPYC, Intel Xeon).", "HSE06 single point, 4 runs (169 atoms): 440 to 830 s each on 16 vCPUs (AMD EPYC, Intel Xeon)."]}